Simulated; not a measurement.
{"title": "Solution and diffusion of C in amorphous Ta₄N", "host": "amorphous Ta₄N", "guest": "C", "method": "Plane-wave PAW DFT in VASP 6.6.1, as means over periodic cells of 100 to 120 atoms that learned potentials quenched. The learned potential PET-MAD-S 1.6 mapped the guest's sites and hops. r²SCAN chose among them, and relaxed the lowest site and the highest saddle. PBEsol and RPBE are single points on those structures, scaled to their own volumes of the host, and may themselves prefer others. The searches, relaxations and vibrations used 400 eV, the k-point (¼, ¼, ¼), Gaussian smearing of 0.15 eV and, for most elements, cheaper PAW files. The final single points used 500 eV, a shifted 2×2×2 mesh and smearing of 0.1 eV, extrapolated to none, with the files C_GW_new, N_GW_new, Ta_pv. Atoms were moved without spin. r²SCAN's final run was repeated from starting moments for the glass alone, and for another structure if that or a rough test of its own gained over 0.01 eV. The lower counts, and the other methods have no spin. r²SCAN favours moments, so a few μB in a cell needn't mean that the real glass is magnetic. The potential's own forces on the glass alone were subtracted from it, and we added weak springs against the glass's rearrangements, which it puts too low. Sites and tops were ranked by DFT's single points, less the potential's estimate of their further relaxation, and it also chose the steps of DFT's relaxations. The highest saddle was converged on DFT's forces, has a negative curvature along its mode, and was relaxed to both sides. The energies of the other sites and tops are r²SCAN's single points at structures that the potential relaxed, and so are too high, and can lie over the converged saddle. The chain's neighbours and jumps are all the potential's, and its sample of places is spread evenly over the potential's ranking.", "lab_check": "This sort of case hasn't been checked against measurements. For H in metallic glasses, the same calculation mostly gave barriers that were too high, by 30 to 80%, and too low a D.", "known_errors": "Six cells with H, O or F were repeated in r²SCAN in four ways: on a 3×3×3 mesh, at 600 eV with more exact PAW files, relaxed on the final settings, and in a second program (our DFT code). The activation energy of diffusion moved by at most 0.08 eV or 6%, and the solution energy by at most 0.03 eV or 14% for H, and 0.11 eV or 3% for O and F. The search can err by more. A harder map, from another seed, changed neither energy in three cells with H. In six with O or F it left the solution energy alone, and changed the activation energy by −7 to +3%, or once by −13% through a fall of the glass's own. In three with Cl it moved the solution energy by −0.9 to +0.2 eV (up to 70%), and the activation energy by −8 to +39%. Relaxing four more sites in DFT gave a lower total energy in 2 of 12 cells with O or F, by 8 and 24% of the activation energy, perhaps through falls of the glass's own. No other guest had these tests. They came before a further search, with the guest in each host atom's place, which a cell names if it had it. Between the cells of one glass, the activation energy of diffusion has a standard deviation of about 15%. The solution energy's is 0.06 eV for H in alloys and 0.2 eV in nitrides and carbides (of a typical 0.4 eV), 0.2 to 0.3 eV for N, O and F (about 10%), 0.3 to 0.4 eV for B, C and Cl (35 to 50%), and 0.2, 0.45 and 0.7 eV for He, S and Ar (about 20%). Br's is 0.7 eV, as large as its typical value. A smaller difference between two hosts may be chance.", "the_host": {"cells": "3 periodic cells with no surface, chosen from four or five for a low energy and no strong Bragg peak, though so small a cell can be partly ordered or demixed. Learned potentials quenched them from the melt (NEP89, under 1 GPa, at about 200 K/ps; PET-MAD-S 1.6 at about 300 K/ps), with springs to keep hot anions from pairing. The learned PET-MAD-S 1.6 annealed each briefly and kept whichever of 650 or more local disturbances, swaps of unlike atoms among them, lowered it, and r²SCAN relaxed it to about zero stress, in our DFT code, which also gave its density and modulus. Such a glass can still settle further, and a deposited film can be more porous, less pure or crystalline.", "atoms_in_a_cell": {"N": 20, "Ta": 80}, "density_g_cm3": 15.5, "rough_bulk_modulus_GPa": 220.0}, "definitions": "The guest is one added, neutral atom in a cell of fixed size. No atom is taken out, so a slow reaction with the film could end lower. Its solution energy is that of the lowest site found, over the glass and one atom's share of diamond, in the same method. The activation energy of permeation is that of the highest saddle on the lowest chain of hops found that repeats without end, in whichever direction is easiest, from the same zero, and can be negative. That of diffusion is the difference of the two. Both are for a dilute guest that has found the lowest site, with no pores, surfaces or other guests, and none of the three includes vibrations. A chain restores the glass once in each period, so any easier way that leaves it changed, as by trading places with its atoms, is missed. Sites at which the potential shows that the glass has had a fall of its own aren't used. Where DFT still finds that the glass's moves at the site or the saddle lower it without the guest, that energy counts from the lower glass. The guest's own damage can hide such a fall, and none is taken out of the total energies of the chain and the other places. Vibrations are the guest's own, harmonic, with the host held, and at the saddle the two highest count. All three can be real there, since the unstable mode also moves the host. A zero-point term is to be added to its energy. D can be off by several orders of magnitude, and by most when cold. It's the chain's mean squared jump times the quantum harmonic rate from the lowest site over the highest saddle, with no tunnelling, no other sites filled and no other saddles. Its mean over the cells is geometric. A partial volume comes from the rise in pressure and the host's rough bulk modulus, and so does the estimated change at a relaxed volume, which isn't included in any value. Neighbours are at most 15% farther than the nearest atom, or 28% once each distance is divided by the sum of the two covalent radii. atoms_near gives the x, y and z from the guest, in Å, of the atoms within 3.4 Å. Charges are Bader's.", "means_over_the_cells": {"solution_energy_eV": {"r²SCAN": -1.69, "PBEsol": -1.6, "RPBE": -1.52}, "activation_energy_of_permeation_eV": {"r²SCAN": 0.81, "PBEsol": 0.9, "RPBE": 0.79}, "activation_energy_of_diffusion_eV": {"r²SCAN": 2.51, "PBEsol": 2.51, "RPBE": 2.31}, "zero-point_terms_eV": {"r²SCAN": {"activation_energy_of_diffusion": -0.02}}, "log10_of_D_in_m²_per_s": {"25 °C": {"r²SCAN": -48.8, "PBEsol": -48.8, "RPBE": -45.4, "spread": 3.4}, "100 °C": {"r²SCAN": -40.3, "PBEsol": -40.3, "RPBE": -37.6, "spread": 2.7}, "400 °C": {"r²SCAN": -25.2, "PBEsol": -25.2, "RPBE": -23.7, "spread": 1.5}}}, "methods_agree_on_the_sign_of": {"solution_energy": true, "activation_energy_of_permeation": true}, "methods'_spread_as_a_%_of_the_activation_energy_of_diffusion": 8, "by_cell": {"cell 1": {"search": "On the potential, 220 starts, 100 shakes of the lower sites and 221 rough paths gave sites at 152 places over 1 Å apart, and 41 saddles. No saddles were found to join 2 of the paths that were refined, which count by their highest points. In its further search for the lowest site, 748 starts had the guest in a host atom's place, and that atom in a hole beside it.", "solution_energy_eV": {"r²SCAN": -1.62, "PBEsol": -1.52, "RPBE": -1.45}, "activation_energy_of_permeation_eV": {"r²SCAN": 0.76, "PBEsol": 0.88, "RPBE": 0.72}, "activation_energy_of_diffusion_eV": {"r²SCAN": 2.38, "PBEsol": 2.4, "RPBE": 2.18}, "r²SCAN": {"lowest_site": {"neighbours_Å": "Ta 2.16, Ta 2.18, Ta 2.19, Ta 2.22, Ta 2.25, Ta 2.28", "charge_e": -1.97, "cell's_moment_μB": {"with_the_guest": 0.0, "glass_alone": 0.0}, "wavenumbers_per_cm": "553, 607, 644", "partial_volume_Å³": 3.6, "estimated_change_at_a_relaxed_volume_eV": -0.02, "host's_largest_move_Å": "N 2.92", "without_the_guest": "the glass relaxes to another state, at +0.41 eV on the searches' settings", "atoms_near": "Ta -0.30 -0.14 -2.14; Ta 2.10 0.53 -0.17; Ta -2.16 -0.23 0.31; Ta -0.36 2.18 -0.12; Ta 0.39 -0.07 2.21; Ta 0.70 -2.17 0.05; N -0.53 2.12 2.02; N -0.42 1.87 -2.46; N 1.75 2.63 0.03"}, "highest_saddle": {"neighbours_Å": "Ta 2.01, Ta 2.02, Ta 2.11, Ta 2.20", "charge_e": -1.7, "cell's_moment_μB": {"with_the_guest": 0.0, "glass_alone": 0.0}, "wavenumbers_per_cm": "66, 664, 888", "partial_volume_Å³": 8.4, "estimated_change_at_a_relaxed_volume_eV": -0.06, "host's_largest_move_Å": "Ta 0.50", "without_the_guest": "the glass relaxes back", "atoms_near": "Ta -1.12 1.49 -0.74; Ta 0.91 -1.67 0.68; Ta 1.74 1.15 0.34; Ta -1.75 -1.32 -0.24; Ta -0.38 1.31 2.29; Ta 1.67 -1.12 -1.94; N -3.00 0.39 -0.46; N -0.97 1.45 -2.85"}, "total_energies_over_the_lowest_site's_on_the_searches'_settings_eV": {"an_even_sample_of_the_places": [["7 Ta", 0.6], ["7 Ta", 0.8], ["7 Ta", 1.26], ["6 Ta", 1.92], ["5 Ta", 1.74], ["6 Ta", 2.38], ["6 Ta", 2.65], ["1 N, 5 Ta", 3.37], ["5 Ta", 3.82], ["1 N, 5 Ta", 4.36]], "one_period_of_the_chain": [{"from": "6 Ta", "site_eV": 1.06, "jump_Å": 2.7, "through": "4 Ta", "converged_saddle_eV": 2.45}, {"from": "6 Ta", "site_eV": 1.71, "jump_Å": 1.4, "through": "5 Ta", "top_eV": 2.02}, {"from": "7 Ta", "site_eV": 1.35, "jump_Å": 1.3, "through": "5 Ta", "top_eV": 1.4}, {"from": "7 Ta", "site_eV": 0.8, "jump_Å": 1.2, "through": "5 Ta", "top_eV": 1.46}, {"from": "6 Ta", "site_eV": 1.14, "jump_Å": 1.8, "through": "5 Ta", "top_eV": 2.39}, {"from": "6 Ta", "site_eV": 0.68, "jump_Å": 2.8, "through": "5 Ta", "rough_path's_top_eV": 0.99}, {"from": "8 Ta", "site_eV": 0.52, "jump_Å": 1.7, "through": "5 Ta", "top_eV": 0.99}, {"from": "7 Ta", "site_eV": 0.54, "jump_Å": 1.7, "through": "6 Ta", "top_eV": 2.13}, {"from": "5 Ta", "site_eV": 2.04, "jump_Å": 0.4, "saddle": "none on the potential"}, {"from": "5 Ta", "site_eV": 1.8, "jump_Å": 0.6, "through": "5 Ta", "top_eV": 1.99}, {"from": "6 Ta", "site_eV": 2.05, "jump_Å": 1.8, "through": "4 Ta", "top_eV": 2.6}, {"from": "7 Ta", "site_eV": 0.83, "jump_Å": 1.6, "through": "5 Ta", "top_eV": 1.18}, {"from": "6 Ta", "site_eV": 0.7, "jump_Å": 1.6, "through": "6 Ta", "top_eV": 1.69}, {"from": "6 Ta", "site_eV": 0.77, "jump_Å": 1.7, "through": "4 Ta", "top_eV": 2.11}, {"from": "6 Ta", "site_eV": 2.0, "jump_Å": 1.2, "through": "5 Ta", "top_eV": 2.07}, {"from": "7 Ta", "site_eV": 1.42, "jump_Å": 1.4, "through": "5 Ta", "top_eV": 1.79}, {"from": "7 Ta", "site_eV": 0.85, "jump_Å": 1.8, "through": "4 Ta", "top_eV": 2.56}, {"from": "6 Ta", "site_eV": 1.54, "jump_Å": 1.6, "through": "5 Ta", "top_eV": 2.13}]}}}, "cell 2": {"search": "On the potential, 220 starts, 100 shakes of the lower sites and 434 rough paths gave sites at 154 places over 1 Å apart, and 95 saddles. No saddles were found to join 7 of the paths that were refined, which count by their highest points. In its further search for the lowest site, 758 starts had the guest in a host atom's place, and that atom in a hole beside it.", "solution_energy_eV": {"r²SCAN": -1.7, "PBEsol": -1.61, "RPBE": -1.51}, "activation_energy_of_permeation_eV": {"r²SCAN": 1.04, "PBEsol": 1.11, "RPBE": 1.02}, "activation_energy_of_diffusion_eV": {"r²SCAN": 2.74, "PBEsol": 2.73, "RPBE": 2.53}, "r²SCAN": {"lowest_site": {"neighbours_Å": "Ta 2.12, Ta 2.14, Ta 2.31, Ta 2.32, Ta 2.32, Ta 2.52", "charge_e": -1.89, "cell's_moment_μB": {"with_the_guest": 0.0, "glass_alone": 0.0}, "wavenumbers_per_cm": "339, 506, 703", "partial_volume_Å³": 4.3, "estimated_change_at_a_relaxed_volume_eV": -0.03, "host's_largest_move_Å": "Ta 0.64", "without_the_guest": "the glass relaxes to another state, at +0.15 eV on the searches' settings", "atoms_near": "Ta 1.23 1.60 0.64; Ta -1.25 -1.61 -0.67; Ta -0.64 1.43 -1.70; Ta -0.76 -0.24 2.17; Ta 1.19 -1.87 0.69; Ta -2.22 1.17 0.26; Ta 1.92 -0.19 -1.95"}, "highest_saddle": {"neighbours_Å": "Ta 2.00, Ta 2.04, Ta 2.08, Ta 2.11", "charge_e": -1.64, "cell's_moment_μB": {"with_the_guest": 0.0, "glass_alone": 0.0}, "wavenumbers_per_cm": "337, 598, 665", "partial_volume_Å³": 8.3, "estimated_change_at_a_relaxed_volume_eV": -0.06, "host's_largest_move_Å": "Ta 0.34", "without_the_guest": "the glass relaxes back", "atoms_near": "Ta 1.07 0.30 -1.66; Ta -1.86 0.73 0.39; Ta 1.11 0.51 1.68; Ta -0.52 -2.04 -0.16; N -2.34 -1.00 -0.84; N -0.26 2.29 1.37; Ta 1.00 2.78 -0.26; Ta 2.52 -1.80 -0.04; Ta -1.39 -0.93 -2.73; Ta -1.26 -1.37 2.71"}, "total_energies_over_the_lowest_site's_on_the_searches'_settings_eV": {"an_even_sample_of_the_places": [["7 Ta", 0.57], ["6 Ta", 1.19], ["6 Ta", 1.96], ["6 Ta", 1.9], ["7 Ta", 1.84], ["6 Ta", 2.42], ["6 Ta", 2.76], ["6 Ta", 2.73], ["1 N, 6 Ta", 3.45], ["1 N, 5 Ta", 4.19]], "one_period_of_the_chain": [{"from": "6 Ta", "site_eV": 1.95, "jump_Å": 2.2, "through": "4 Ta", "converged_saddle_eV": 2.73}, {"from": "7 Ta", "site_eV": 1.58, "jump_Å": 1.5, "through": "5 Ta", "top_eV": 2.25}, {"from": "7 Ta", "site_eV": 1.65, "jump_Å": 1.2, "through": "5 Ta", "converged_saddle_eV": 2.7}, {"from": "6 Ta", "site_eV": 2.83, "jump_Å": 1.6, "through": "5 Ta", "top_eV": 2.85}, {"from": "6 Ta", "site_eV": 1.02, "jump_Å": 1.5, "through": "5 Ta", "top_eV": 2.8}, {"from": "5 Ta", "site_eV": 2.75, "jump_Å": 2.2, "through": "5 Ta", "top_eV": 2.81}, {"from": "9 Ta", "site_eV": 0.58, "jump_Å": 0.1, "through": "9 Ta", "top_eV": 1.25}, {"from": "9 Ta", "site_eV": 0.96, "jump_Å": 2.7, "through": "4 Ta", "rough_path's_top_eV": 2.44}, {"from": "5 Ta", "site_eV": 2.08, "jump_Å": 1.6, "through": "5 Ta", "top_eV": 2.17}, {"from": "6 Ta", "site_eV": 0.32, "jump_Å": 2.9, "through": "4 Ta", "top_eV": 2.64}, {"from": "6 Ta", "site_eV": 0.47, "jump_Å": 1.6, "through": "5 Ta", "top_eV": 2.32}, {"from": "6 Ta", "site_eV": 1.74, "jump_Å": 1.7, "through": "4 Ta", "top_eV": 2.16}, {"from": "6 Ta", "site_eV": 0.19, "jump_Å": 2.1, "through": "4 Ta", "top_eV": 1.76}, {"from": "6 Ta", "site_eV": 1.1, "jump_Å": 1.0, "through": "5 Ta", "top_eV": 1.44}, {"from": "6 Ta", "site_eV": 1.4, "jump_Å": 1.7, "through": "5 Ta", "top_eV": 1.65}, {"from": "7 Ta", "site_eV": 0.57, "jump_Å": 2.4, "through": "5 Ta", "rough_path's_top_eV": 1.45}, {"from": "6 Ta", "site_eV": 1.21, "jump_Å": 1.5, "through": "5 Ta", "top_eV": 1.54}, {"from": "6 Ta", "site_eV": 1.12, "jump_Å": 1.6, "through": "6 Ta", "top_eV": 1.96}, {"from": "6 Ta", "site_eV": 1.32, "jump_Å": 1.2, "through": "5 Ta", "top_eV": 1.75}, {"from": "7 Ta", "site_eV": 1.34, "jump_Å": 0.9, "through": "7 Ta", "top_eV": 1.58}, {"from": "6 Ta", "site_eV": 1.44, "jump_Å": 1.4, "through": "5 Ta", "top_eV": 1.81}, {"from": "5 Ta", "site_eV": 1.62, "jump_Å": 1.3, "through": "5 Ta", "top_eV": 2.38}]}}}, "cell 3": {"search": "On the potential, 220 starts, 100 shakes of the lower sites and 262 rough paths gave sites at 155 places over 1 Å apart, and 46 saddles. No saddles were found to join 4 of the paths that were refined, which count by their highest points. In its further search for the lowest site, 775 starts had the guest in a host atom's place, and that atom in a hole beside it.", "solution_energy_eV": {"r²SCAN": -1.75, "PBEsol": -1.67, "RPBE": -1.59}, "activation_energy_of_permeation_eV": {"r²SCAN": 0.65, "PBEsol": 0.71, "RPBE": 0.62}, "activation_energy_of_diffusion_eV": {"r²SCAN": 2.4, "PBEsol": 2.38, "RPBE": 2.21}, "r²SCAN": {"lowest_site": {"neighbours_Å": "Ta 2.14, Ta 2.16, Ta 2.21, Ta 2.24, Ta 2.27, Ta 2.30", "charge_e": -1.87, "cell's_moment_μB": {"with_the_guest": 0.0, "glass_alone": 0.0}, "wavenumbers_per_cm": "437, 607, 689", "partial_volume_Å³": 4.1, "estimated_change_at_a_relaxed_volume_eV": -0.03, "host's_largest_move_Å": "Ta 0.71", "without_the_guest": "the glass relaxes to another state, at -0.08 eV on the searches' settings", "atoms_near": "Ta 1.75 1.05 0.64; Ta -1.76 -0.79 -0.97; Ta -1.26 1.71 0.60; Ta 0.72 -2.10 0.32; Ta 1.13 -0.25 -1.95; Ta -0.51 -0.54 2.18; N 1.45 0.50 2.69; N -0.89 -0.55 -2.92; Ta -0.95 1.59 -2.64"}, "highest_saddle": {"neighbours_Å": "Ta 2.03, Ta 2.04, Ta 2.25, Ta 2.26, Ta 2.28", "charge_e": -1.77, "cell's_moment_μB": {"with_the_guest": 0.0, "glass_alone": 0.0}, "wavenumbers_per_cm": "209, 477, 748", "partial_volume_Å³": 7.5, "estimated_change_at_a_relaxed_volume_eV": -0.05, "host's_largest_move_Å": "Ta 0.34", "without_the_guest": "the glass relaxes back", "atoms_near": "Ta 1.09 -0.60 -1.60; Ta -0.40 1.65 1.13; Ta -0.87 -2.05 0.33; Ta -1.48 0.91 -1.44; Ta 1.58 -0.64 1.51; Ta 2.70 1.35 -0.04; Ta -3.08 -0.47 0.76; N -2.22 1.04 2.20; Ta -0.93 -0.38 3.17"}, "total_energies_over_the_lowest_site's_on_the_searches'_settings_eV": {"an_even_sample_of_the_places": [["7 Ta", 0.73], ["6 Ta", 1.12], ["6 Ta", 1.46], ["6 Ta", 2.31], ["6 Ta", 1.98], ["6 Ta", 2.45], ["1 N, 6 Ta", 3.09], ["1 N, 5 Ta", 3.29], ["1 N, 5 Ta", 4.23], ["1 N, 4 Ta", 5.38]], "one_period_of_the_chain": [{"from": "6 Ta", "site_eV": 2.4, "jump_Å": 1.7, "through": "5 Ta", "converged_saddle_eV": 2.55}, {"from": "6 Ta", "site_eV": 0.87, "jump_Å": 1.6, "through": "5 Ta", "top_eV": 1.95}, {"from": "6 Ta", "site_eV": 0.64, "jump_Å": 3.2, "through": "4 Ta", "rough_path's_top_eV": 2.59}, {"from": "6 Ta", "site_eV": 0.71, "jump_Å": 2.7, "through": "4 Ta", "top_eV": 2.17}, {"from": "7 Ta", "site_eV": 0.32, "jump_Å": 1.8, "through": "5 Ta", "top_eV": 1.59}, {"from": "6 Ta", "site_eV": 1.16, "jump_Å": 2.6, "through": "4 Ta", "rough_path's_top_eV": 2.36}, {"from": "7 Ta", "site_eV": 0.91, "jump_Å": 1.5, "through": "6 Ta", "top_eV": 2.16}, {"from": "6 Ta", "site_eV": 2.15, "jump_Å": 0.5, "through": "6 Ta", "top_eV": 2.24}, {"from": "6 Ta", "site_eV": 2.12, "jump_Å": 0.9, "through": "5 Ta", "top_eV": 2.12}, {"from": "7 Ta", "site_eV": 1.25, "jump_Å": 2.1, "through": "6 Ta", "top_eV": 2.07}, {"from": "5 Ta", "site_eV": 1.56, "jump_Å": 0.8, "saddle": "none on the potential"}, {"from": "6 Ta", "site_eV": 1.43, "jump_Å": 1.1, "saddle": "none on the potential"}, {"from": "5 Ta", "site_eV": 2.27, "jump_Å": 1.3, "through": "5 Ta", "top_eV": 2.39}, {"from": "6 Ta", "site_eV": 1.92, "jump_Å": 1.5, "through": "5 Ta", "top_eV": 2.54}]}}}}, "doubts": ["Some of these results are doubtful; see the notes after them."], "notes_on_the_results": {"doubts": ["In cell 1, the guest at another site set off a fall of the glass's own, of 0.23 eV in r²SCAN on the searches' settings, so this cell isn't fully settled. Counted from that lower glass, the site was less deep. That glass's own saddles weren't calculated, so the activation energies are unsure by about as much as the fall.", "In cell 1, at the lowest site one of the host's N atoms has moved 2.9 Å, to another place. The search can miss lower sites of that sort, and the way to this one wasn't calculated.", "In cell 3, some or all of the glass's moves at the lowest site lead, without the guest, to a state 0.03 eV lower in r²SCAN. That energy counts from the lower glass, and the values that rest on it are unsure by as much."]}, "run_times": ["r²SCAN relaxation of the glass alone, in VASP, 3 runs (100 atoms): 364 to 427 s each on 16 vCPUs (AMD EPYC).", "a map of the guest's sites and hops on the learned potential PET-MAD-S 1.6, 3 runs (101 atoms): 1,733 to 4,497 s each on 32 vCPUs (AMD EPYC, Intel Xeon).", "r²SCAN single points, relaxations and vibrations at the guest's sites, in VASP, 10 runs (101 atoms): 332 to 2,199 s each on 32 vCPUs (AMD EPYC, Intel Xeon).", "final r²SCAN single point without spin, in VASP, 12 runs (100 to 101 atoms): 818 to 1,589 s each on 32 vCPUs (AMD EPYC, Intel Xeon).", "final r²SCAN single point with spin, in VASP, 3 runs (100 atoms): 2,151 to 3,252 s each on 32 vCPUs (AMD EPYC, Intel Xeon).", "r²SCAN single points with and without spin, in VASP, 9 runs (100 to 101 atoms): 351 to 1,136 s each on 16 vCPUs (AMD EPYC, Intel Xeon).", "final PBEsol single point without spin, in VASP, 12 runs (100 to 101 atoms): 399 to 610 s each on 32 vCPUs (AMD EPYC, Intel Xeon).", "final RPBE single point without spin, in VASP, 12 runs (100 to 101 atoms): 346 to 636 s each on 32 vCPUs (AMD EPYC, Intel Xeon).", "r²SCAN relaxation of the glass with its guest taken out, in VASP, 13 runs (100 atoms): 301 to 1,114 s each on 16 vCPUs (AMD EPYC, Intel Xeon).", "r²SCAN single points, saddles and vibrations along the guest's chains of hops, in VASP, 3 runs (101 atoms): 3,333 to 5,815 s each on 32 vCPUs (AMD EPYC, Intel Xeon).", "the guest in the host's atoms' places, on the learned potential PET-MAD-S 1.6, 3 runs (101 atoms): 701 to 1,038 s each on 32 vCPUs (AMD EPYC, Intel Xeon).", "r²SCAN single points of the guest's gas or crystal, in VASP (2 atoms): 66 s on 16 vCPUs (AMD EPYC).", "PBEsol single points of the guest's gas or crystal, in VASP (2 atoms): 42 s on 16 vCPUs (AMD EPYC).", "RPBE single points of the guest's gas or crystal, in VASP (2 atoms): 51 s on 16 vCPUs (AMD EPYC)."]}